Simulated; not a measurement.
{"formula": "GdWN3", "space_group": "P2_1/m", "property": "band gap", "method": {"name": "HSE06, without phonons or spin–orbit coupling, but for the values that name the coupling", "program": "dft", "known_error": "In our tests on 150 semiconductors to which it gave 1 to 4 eV, HSE06 missed the measured gap by 0.3 eV on average, and was up to about 1 eV too narrow in ionic ones."}, "notes": ["Whether the gap is direct is judged in the zone of the magnetic cell, which is twice as large as the crystal's primitive cell and folds its bands.", "That is with the moments along c, and is only an estimate, since a magnet's band edges may be other states in the two methods.", "The remaining notes are on the crystal's structure and ground state.", "r²SCAN can choose the wrong magnetic order, or give one to a crystal that really has none."], "caution": "The crystal's structure or ground state is in some doubt; see the notes after the results.", "structure": {"cell": {"a": 5.642, "b": 3.718, "c": 8.023, "beta": 109.98}, "sites": [["Gd", "2e", 0.2248, 0.25, 0.183], ["W", "2e", 0.1557, 0.25, 0.6725], ["N", "2e", 0.0703, 0.25, 0.8762], ["N", "2e", 0.4917, 0.25, 0.7332], ["N", "2e", 0.9849, 0.25, 0.3905]], "relaxed_in": "r²SCAN", "starting_structure": "a calculated one from the Open Quantum Materials Database"}, "values": {"band_gap_eV": 2.77, "gap_type": "indirect", "least_direct_gap_eV": 2.82, "band_gap_with_spin_orbit_eV": 2.77}, "ground_state": {"method": "r²SCAN", "program": "dft", "energy_above_hull_meV_per_atom": 8, "band_gap_eV": 2.04, "band_gap_with_spin_orbit_eV": 2.04, "magnetic_order": "antiferromagnetic"}, "notes_on_the_results": {"notes": ["Spin–orbit coupling doesn't change the gap in r²SCAN on this structure, and so is taken not to change HSE06's.", "The remaining notes are on the crystal's structure and ground state.", "The crystal lies 8 meV per atom above another structure of this formula, one built by analogy with a form of YWN₃, in space group C2/c."]}, "run_times": {"this_property": ["HSE06 single point with band energies (20 atoms, 24 k-points, bands at 7 k-points, spin-polarised): 99 s on 16 vCPUs (Intel Xeon)."]}}